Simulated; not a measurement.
{"formula": "Ta2WMo", "space_group": "Fm-3m", "property": "optical response and colour of a metal", "method": {"name": "r²SCAN", "program": "dft", "known_error": "In our tests on 21 metals, its reflectance near 633 nm missed the measured one by 4 percentage points in the median, but by 19 to 28 in copper, TiN and AuAl₂, and in an earlier test by 38 in VN."}, "notes": ["The spectrum is that of independent particles, without local fields or spin–orbit coupling. The free electrons' damping isn't calculated, but taken as 0.1 eV. The transitions between bands are smeared by 0.1 eV, and their lifetimes, which would smooth peaks and dips, are left out.", "A reflectance is a flat surface's at normal incidence, and the colour is that of its mirror reflection in daylight. They and ε are means over polarisations. The film is free-standing and has that mean ε, and the sunlight is AM1.5G. The sphere is far smaller than the wavelength, and a value for a range is a mean over photon energy.", "The lowest plasmon is taken as the first energy at which ε₁ rises through zero with an ε₂ under 2, or under 5 if that zero is sharp. The strongest peak of energy loss can lie far higher. Over 8 eV ε₁ often grazes zero, so the plasmon can be many eV wide, and another zero could have counted. Its energy hasn't been tested against measurement."], "structure": {"cell": {"a": 6.443}, "sites": [["Ta", "8c", 0.25, 0.25, 0.25], ["W", "4a", 0, 0, 0], ["Mo", "4b", 0.5, 0.5, 0.5]], "relaxed_in": "r²SCAN", "starting_structure": "a calculated one from the Alexandria database"}, "values": {"unscreened_plasma_energy_of_free_electrons_eV": 7.95, "lowest_plasmon_eV": 15.03, "interband_onset_eV": null, "reflectance_percent": {"450 nm": 50, "550 nm": 49, "633 nm": 53, "650 nm": 55}, "permittivity_at_633_nm": {"ε1": -2.9, "ε2": 15}, "interband_ε2": {"0.5 eV": 32, "0.75 eV": 27, "1 eV": 24, "1.25 eV": 25, "1.5 eV": 24, "2 eV": 15, "3 eV": 18, "5 eV": 21}, "plasmonic_quality_−ε1/ε2_at_633_nm": 0.18, "colour_CIELAB": {"L*": 76, "a*": 3, "b*": 0, "C*": 3}, "sunlight_absorbed_by_an_opaque_piece_percent": 34, "daylight_through_a_10_nm_film_percent": 27, "absorption_of_a_small_sphere_in_water_um2_per_um3": {"400 to 700 nm": 14, "700 to 1350 nm": 4.3}, "mean_interband_ε2_from_800_to_2500_nm": 26}, "ground_state": {"method": "r²SCAN", "program": "dft", "energy_above_hull_meV_per_atom": 11, "magnetic_order": "none"}, "notes_on_the_results": {"notes": ["The mean ε₁ first rises through zero at 2.13 eV, but with an ε₂ of 16 that is too damped to count as a plasmon. The lowest zero that is sharp, or has little loss, is the plasmon at 15.03 eV.", "Up to 8 eV, the mean ε₂ of the transitions between bands has local peaks of 19 at 3.2 eV and 22 at 4.7 eV. It is already over 1 at 0.3 eV, the lowest energy that is looked at, so no onset is given. A clear window, in which it stays under 1 just above the plasmon, is looked for only where the plasmon lies under 5 eV.", "The absorption of a small sphere of it in water has no strong, clear peak between 0.5 and 5 eV. The sphere's plasmon needs ε₁ near −3.5 and a small ε₂."]}, "run_times": {"this_property": ["r²SCAN single point with independent-particle optics (4 atoms, 1,024 k-points, 69 bands, k·p interpolation between the k-points): 37 s on 4 vCPUs (Intel Xeon)."]}}